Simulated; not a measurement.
{"step": "C2H6* → 2 CH3*", "face": "θ-CuAl₂(001)", "about": "Part of a network of reactions for the thermal atomic layer deposition of CuAl2 on itself. The slab was cut from the crystal at rev-vdW-DF2's lattice (a = 6.044, c = 4.870 Å), and is 7.1 Å thick, with its lowest 55% of atoms held and Al outermost. In rev-vdW-DF2 it had the lowest surface energy of 29 endings of 9 low-index faces that aren't polar, each in its smallest cell, at chemical potentials midway between those of the film's equilibria with its two neighbouring solids. In rev-vdW-DF2's tests of this slab with Cl, CO and an adatom, a finer k-mesh than the energies' moved an energy of adsorption by up to 0.07 eV (5.8%), a wider cell (where the site was the same) by 0.02 eV (1.8%), and more held layers by 0.10 eV (8.0%), where the percentages are of those energies' mean size. The film is taken to be this form of the crystal, though it may grow in another, or be amorphous.", "method": "Plane-wave PAW DFT in our DFT code. rev-vdW-DF2 made the structures and vibrations, from starts that learned potentials proposed, and r²SCAN+rVV10, optB88-vdW and RPBE are single points on those structures. optB88-vdW is close kin to rev-vdW-DF2, so their agreement shows little, and RPBE has no dispersion, so it binds large fragments too weakly. A star marks what is adsorbed. Each fragment is alone in its cell on a clean face, where a film that grows is crowded and rough. Energies are electronic, with no zero-point energy unless they say so. The slab is Al64Cu24, with its lowest 48 atoms held, in a cell of 1.46 nm² by 25 Å, with a dipole correction. Its k-mesh is 3×3 for structures and 3×3 for energies, which are extrapolated from a Gaussian smearing of 0.2 eV. Each energy had a search for lower electronic states. rev-vdW-DF2's also tested for a magnet, and the other methods have spin only where it found one. Wavenumbers are with the slab held still, so by the reduced mass the stretch of a bond to one of its atoms is too low, by up to about half where that atom is much the lighter. Reactants and products are each at their lowest found, and apart, from runs that aren't among those timed here. Free molecules and solids were relaxed in rev-vdW-DF2 too, in cells and meshes of their own, and each method has one cutoff for them and the slab. Atoms count as bonded within 1.22 times the sum of their covalent radii plus 0.1 Å, and hollows of different stacking aren't told apart.", "search": "The learned potential PET-MAD began 18 scans and 40 guesses with the bonds half made, and refined the lowest, which it also tried at 24 other places. Another learned potential climbed from 32 copies of the lowest tops. DFT tried 2 of the lowest paths, and a lower one may exist. Moves between sites and conformers are taken to be faster than the step. One calculator jumped between all these structures, which is the likely cause of any warning on its trajectory's energy.", "known_errors": ["Against 15 barriers of small molecules on Ru, Rh, Ir and NiAl, derived from measurements (three are those of functionals that match molecular beams, one of them RPBE), the mean absolute error was 0.41 eV (46% of the mean size) in rev-vdW-DF2, 0.50 (55%) in r²SCAN+rVV10, 0.35 (39%) in optB88-vdW and 0.16 (18%) in RPBE. On average rev-vdW-DF2 put the 7 from the gas 0.56 eV (77%) too low, the 5 splittings on the surface 0.29 eV (31%) too low and the 3 recombinations 0.28 eV (22%) too high. In rev-vdW-DF2, 29 differences between them of over 0.2 eV (0.87 on average) were 58% off, and 86% had the right sign. So rev-vdW-DF2 missed our pass mark (0.2 eV and 25%, with differences under 50% off and 85% right in sign). RPBE met it. Trends between faces are barely tested. No measured case had a halogen, a precursor or a large ligand, or was on Mo or a silicide.", "A random 162 steps were searched again on PET-MAD alone, about three times as hard and from another seed. In rev-vdW-DF2 its top was over 0.1 eV lower (about 14% of a typical barrier) in 24, and that much higher in 11. Only 10 of the lower ones were converged saddles that lead to the products, and those were at most 0.5 eV lower.", "As a test of the program alone, VASP made r²SCAN+rVV10 single points on the same structures for 1099 steps of smaller fragments without spin. Its barriers differed from our DFT code's by a mean 0.004 eV (0.6% of their mean size), and by at most 0.03."], "outcome": "The top is a saddle that was converged on DFT's forces, with a negative curvature along its mode. DFT relaxations from its two sides gave the structures before and after it. Those could stop at 0.05 eV/Å, so either may be a shelf and no true minimum.", "top_above_the_reactants_eV": {"r²SCAN+rVV10": 2.92, "RPBE": 2.96}, "top_above_the_free_molecule_eV": {"r²SCAN+rVV10": 2.72, "optB88-vdW": 2.51, "RPBE": 3.04, "signs": "agree"}, "reaction_energy_eV": {"rev-vdW-DF2": -0.13, "r²SCAN+rVV10": -0.12, "optB88-vdW": -0.23, "RPBE": -0.06, "range": "0.17 eV, 126% of their mean size (0.11 eV without RPBE)", "signs": "agree"}, "rates": {"about": "By transition-state theory, at kT/h over the highest in free energy of the top and the two sides, with no tunnelling, diffusion or count of equivalent paths. Where two fragments meet, a constant is per site, and is to be multiplied by both coverages. The adsorbate's atoms vibrate harmonically on a rigid slab, with imaginary modes and those under 50 cm⁻¹ raised to that, which understates the entropy of what is loosely bound.", "°C": [200, 300, 400], "forward": {"rev-vdW-DF2_zero_point_change_to_the_top_eV": -0.15, "rev-vdW-DF2_prefactor_over_the_top_at_300_°C_per_s": "4.6e+11", "log10_rate_constant_per_s": {"rev-vdW-DF2": [-16.2, -11.2, -7.8], "r²SCAN+rVV10": [-17.9, -12.7, -9.0], "optB88-vdW": [-16.2, -11.2, -7.8], "RPBE": [-18.4, -13.0, -9.3], "range": [2.2, 1.8, 1.5], "range_without_RPBE": [1.7, 1.5, 1.2]}}, "backward": {"rev-vdW-DF2_zero_point_change_to_the_top_eV": -0.01, "rev-vdW-DF2_prefactor_over_the_top_at_300_°C_per_s": "1.6e+12", "log10_rate_constant_per_s": {"rev-vdW-DF2": [-18.5, -13.1, -9.3], "r²SCAN+rVV10": [-20.1, -14.4, -10.5], "optB88-vdW": [-19.5, -14.0, -10.1], "RPBE": [-19.9, -14.3, -10.3], "range": [1.6, 1.3, 1.2], "range_without_RPBE": [1.6, 1.3, 1.2]}}, "from_the_gas": {"about": "Of an ideal gas that is trapped at every collision, and then either leaves or takes this step, on 15 sites a nm².", "collisions_per_site_and_s_at_10_Pa": [15000.0, 13000.0, 12000.0], "log10_chance_per_collision": {"rev-vdW-DF2": [-28.0, -23.2, -19.9], "r²SCAN+rVV10": [-29.7, -24.7, -21.1], "optB88-vdW": [-27.5, -22.8, -19.5], "RPBE": [-33.2, -27.6, -23.6], "range": [5.7, 4.8, 4.1], "range_without_RPBE": [2.2, 1.9, 1.6]}}}, "in_rev-vdW-DF2": {"apart": {"C2H6*": "no bond to the slab", "CH3*": "C to 1 Al"}, "along_the_path": {"before": {"eV_against_the_top_on_the_structures_mesh": -2.75, "parting_C1–C5_Å": 1.53, "bonded": "no bond to the slab"}, "top": {"eV_against_the_top_on_the_structures_mesh": 0.0, "parting_C1–C5_Å": 2.19, "bonded": "C to 1 Al (×2)"}, "after": {"eV_against_the_top_on_the_structures_mesh": -2.87, "parting_C1–C5_Å": 3.47, "bonded": "C to 1 Al (×2)"}}, "at_the_top": {"bonds_to_the_slab_Å": {"C1–Al(s)": [2.29], "C5–Al(s)": [2.35]}, "own_bonds_Å": {"C1–H2": 1.09, "C1–H3": 1.11, "C1–H4": 1.09, "C5–H6": 1.1, "C5–H7": 1.09, "C5–H8": 1.09}, "bader_charge_e": -0.51, "bader_charges_e": {"C1": -0.36, "H2": 0.03, "H3": 0.02, "H4": 0.03, "C5": -0.31, "H6": 0.03, "H7": 0.04, "H8": 0.03}, "work_function_eV": {"clean": 4.06, "with_it": 3.79}, "largest_move_of_a_slab_atom_Å": 0.67, "wavenumbers_cm-1": "636i 48 84 97 130 204 231 267 570 627 719 749 1067 1102 1361 1366 1375 1394 2838 2920 3032 3057 3104 3109", "structure_Å": "C1 0.00 0.00 2.56; H2 0.59 -0.46 3.36; H3 -0.44 -0.79 1.93; H4 -0.78 0.67 2.94; C5 1.62 1.47 2.59; H6 1.90 2.34 1.97; H7 1.11 1.80 3.49; H8 2.47 0.81 2.78; Al(s) 0.88 0.59 0.54"}}, "notes": ["No barrier was sought between the gas and its adsorbed state."], "run_times": ["a search for a fragment's poses with the learned potential PET-MAD (96 atoms): 162 s on 16 vCPUs (AMD EPYC).", "a search for a step's saddles with the learned potential PET-MAD (96 atoms): 1,209 s on 16 vCPUs (AMD EPYC).", "rev-vdW-DF2 search for a saddle and its ends in our DFT code, with the learned potential PET-MAD choosing the steps, 2 runs (96 atoms): 983 to 2,445 s each on 16 vCPUs (AMD EPYC).", "rev-vdW-DF2 relaxation of a slab in our DFT code (88 atoms): 45 s on 16 vCPUs (AMD EPYC).", "rev-vdW-DF2 single point on a slab in our DFT code, with a search for lower electronic states, 3 runs (88 to 96 atoms): 29 to 359 s each on 16 vCPUs (AMD EPYC).", "r²SCAN+rVV10 single point on a slab in our DFT code, with a search for lower electronic states, 2 runs (88 to 96 atoms): 112 to 180 s each on 16 vCPUs (AMD EPYC).", "optB88-vdW single point on a slab in our DFT code, with a search for lower electronic states, 2 runs (88 to 96 atoms): 32 to 47 s each on 16 vCPUs (AMD EPYC).", "RPBE single point on a slab in our DFT code, with a search for lower electronic states, 2 runs (88 to 96 atoms): 34 to 52 s each on 16 vCPUs (AMD EPYC).", "searches for saddles and their ends with a learned potential, and not DFT (96 atoms): 36 s on one shared H100.", "rev-vdW-DF2 force constants of an adsorbate by finite differences in our DFT code, 2 runs (96 atoms): 675 to 695 s each on 16 vCPUs (AMD EPYC)."]}